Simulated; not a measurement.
{"formula": "Mg2Pd4Pt2P", "space_group": "I4/mmm", "property": "optical response and colour of a metal", "method": {"name": "r²SCAN", "program": "dft", "known_error": "In our tests on 21 metals, its reflectance near 633 nm missed the measured one by 4 percentage points in the median, but by 19 to 28 in copper, TiN and AuAl₂, and in an earlier test by 38 in VN."}, "notes": ["The spectrum is that of independent particles, without local fields or spin–orbit coupling. The free electrons' damping isn't calculated, but taken as 0.1 eV. The transitions between bands are smeared by 0.1 eV, and their lifetimes, which would smooth peaks and dips, are left out.", "A reflectance is a flat surface's at normal incidence, and the colour is that of its mirror reflection in daylight. They and ε are means over polarisations. The film is free-standing and has that mean ε, and the sunlight is AM1.5G. The sphere is far smaller than the wavelength, and a value for a range is a mean over photon energy.", "The lowest plasmon is taken as the first energy at which ε₁ rises through zero with an ε₂ under 2, or under 5 if that zero is sharp. The strongest peak of energy loss can lie far higher. Over 8 eV ε₁ often grazes zero, so the plasmon can be many eV wide, and another zero could have counted. Its energy hasn't been tested against measurement."], "structure": {"cell": {"a": 5.882, "c": 8.328}, "sites": [["Mg", "4d", 0, 0.5, 0.25], ["Pd", "8h", 0.2661, 0.2661, 0], ["Pt", "4e", 0, 0, 0.2643], ["P", "2a", 0, 0, 0]], "relaxed_in": "r²SCAN", "starting_structure": "a calculated one from the Alexandria database"}, "values": {"unscreened_plasma_energy_of_free_electrons_eV": 3.98, "least_unscreened_plasma_energy_over_polarisations_eV": 3.89, "polarisation_of_plasmon_and_onset": "none, as they are those of the mean ε", "lowest_plasmon_eV": 16.58, "interband_onset_eV": null, "reflectance_percent": {"450 nm": 50, "550 nm": 51, "633 nm": 60, "650 nm": 62}, "permittivity_at_633_nm": {"ε1": -7.0, "ε2": 15}, "interband_ε2": {"0.5 eV": 51, "0.75 eV": 49, "1 eV": 44, "1.25 eV": 35, "1.5 eV": 26, "2 eV": 14, "3 eV": 9.6, "5 eV": 6.0}, "plasmonic_quality_−ε1/ε2_at_633_nm": 0.48, "colour_CIELAB": {"L*": 78, "a*": 5, "b*": 4, "C*": 6}, "sunlight_absorbed_by_an_opaque_piece_percent": 39, "daylight_through_a_10_nm_film_percent": 32, "width_of_hyperbolic_range_eV": 0.0, "absorption_of_a_small_sphere_in_water_um2_per_um3": {"400 to 700 nm": 22, "700 to 1350 nm": 4.7}, "mean_interband_ε2_from_800_to_2500_nm": 41}, "ground_state": {"method": "r²SCAN", "program": "dft", "energy_above_hull_meV_per_atom": 40, "magnetic_order": "none"}, "notes_on_the_results": {"notes": ["The free electrons' plasma energy is 3.98 eV (4.0 across c and 3.9 along c). The mean ε₁ first rises through zero at 5.84 eV, but with an ε₂ of 4.5 that is too damped to count as a plasmon. With such a loss a zero counts only if its width is under a fifth of its energy, and this one's width is more than that energy. The lowest zero that is sharp, or has little loss, is the plasmon at 16.58 eV.", "The mean ε₂ of the transitions between bands is already over 1 at 0.3 eV, the lowest energy that is looked at, so no onset is given. A clear window, in which it stays under 1 just above the plasmon, is looked for only where the plasmon lies under 5 eV.", "The absorption of a small sphere of it in water has no strong, clear peak between 0.5 and 5 eV, but rises to 71 μm² per μm³ by 5 eV. The sphere's plasmon needs ε₁ near −3.5 and a small ε₂.", "From 4.01 eV to 4.42 eV, ε₁ is negative for one polarisation and positive for another, and that is the widest of several such stretches. But to count as hyperbolic it has to be larger in size than ε₂ in both, and no such range is 0.05 eV wide. Within that stretch it comes nearest at 4.28 eV, where ε is 0.28 + 7.0i across c and −1.1 + 7.9i along c."]}, "run_times": {"this_property": ["r²SCAN single point with independent-particle optics (9 atoms, 432 k-points, 144 bands, k·p interpolation between the k-points): 94 s on 4 vCPUs (AMD EPYC)."]}}